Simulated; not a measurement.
{"formula": "Ca3Ti2O7", "space_group": "Cmc2_1", "property": "point defect", "of": {"defect": "interstitial Ti"}, "method": {"name": "DD-RSH-CAM supercell at one k-point, with the atoms held where r²SCAN left them after a search in PBEsol, and corrected for its size", "program": "Our DFT code for the hybrid's energies, with VASP 6.6.1 for the search and the defect's orbitals, our DFT code for the band gap and the permittivities, and pydefect 0.10.1 for the correction", "known_error": "This sort of defect wasn't checked systematically, but donors' levels deeper than 0.1 eV were 0.4 eV from measured ones on average, and anion vacancies' 0.2 eV. Those checks against measurement, and any on this hybrid's levels in the notes, took its energies from VASP, and weren't repeated with our DFT code's, which are used here."}, "notes": ["Charges from +4 to +2 were calculated, in a supercell of 96 atoms whose images lie 10.9 Å apart. There, at one mean-value k-point, away from Γ, VASP relaxed nine defect structures with PBEsol, and then, with r²SCAN, the best at each charge that the defect held. A relaxation stops, often at its first step in the second functional, once it is predicted to gain under 4 meV more in the first or 8 meV in the second, and that gain is counted. One that runs out of steps may have up to 50 meV left. The size correction (after Kumagai and Oba) uses a static permittivity of 25 to 100 by axis.", "Where Ti has a partly filled d or f shell, its levels are less sure, since its structures and spins are r²SCAN's, and a hybrid too can misplace such a shell.", "Each charge's spin was chosen in PBEsol, at a k-point that splits degenerate levels, so a higher one may be the true one. Only its likeliest places were calculated, so a lower one may have been missed. Only the nearest neighbours are listed, so longer bonds may be left out.", "The remaining notes are on the crystal's structure and ground state.", "The gap in r²SCAN is typically 20 to 30% too narrow, by our tests."], "caution": "Some of these results are doubtful; see the notes after them.", "values": {"host_band_gap_eV": 5.29, "stable_charges": null, "transition_levels": [{"charges": "+4/+3", "above_valence_band_eV": 4.51, "below_conduction_band_eV": 0.78}, {"charges": "+3/+2", "above_valence_band_eV": null, "below_conduction_band_eV": null}, {"charges": "+2/+1", "above_valence_band_eV": null, "below_conduction_band_eV": null}, {"charges": "+1/0", "above_valence_band_eV": null, "below_conduction_band_eV": null}]}, "structure": {"cell": {"a": 19.385, "b": 5.406, "c": 5.451}, "sites": [["Ca", "4a", 0, 0.2462, 0], ["Ca", "8b", 0.1876, 0.2415, 0.0761], ["Ti", "8b", 0.0996, 0.2499, 0.5438], ["O", "4a", 0, 0.3215, 0.5516], ["O", "8b", 0.0843, 0.0388, 0.2446], ["O", "8b", 0.1121, 0.4601, 0.824], ["O", "8b", 0.1976, 0.1861, 0.5164]], "relaxed_in": "r²SCAN", "starting_structure": "a calculated one from the Materials Project"}, "ground_state": {"method": "r²SCAN", "program": "our DFT code", "energy_above_hull_meV_per_atom": 11, "magnetic_order": "none"}, "notes_on_the_results": {"notes": ["VASP then ran DD-RSH-CAM on four of the defect's structures and on the perfect cell, with the atoms held. Those are the states that were stable in r²SCAN or might become so, and the hybrid hasn't tested any other charge. The valence-band top is the perfect cell's highest level, moved by r²SCAN's step from its k-point to the true top, and the gap of 5.3 eV is DD-RSH-CAM's by our DFT code. DD-RSH-CAM's share of exact exchange falls from 100% at short range to 20% at long range, which is the inverse of the crystal's electronic permittivity, and is half way between at 0.3 Å. Where a band edge is made of d levels whose shell isn't full, DD-RSH-CAM's gap can be far too wide: by 1 to 3 eV in the monoxides from MnO to NiO (Liu et al., 2020, J. Phys.: Condens. Matter 32, 015502). In our tests it is 0.7 eV too wide in TiO₂, whose shell is empty, and in LiCoO₂, whose cobalt has no moment, it is 6.5 eV where HSE06 gives 4.2. Our DFT code then ran each of VASP's DD-RSH-CAM supercells again, with its own PAW files, starting from VASP's spins, and sought no other spin. The hybrid's energies and forces, the potentials for its size corrections and the perfect cell's levels are all our DFT code's. VASP's runs give only the shapes and heights of the defect's orbitals, which decide whether a state counts, and the atoms' shares of the spin.", "As the Fermi level rises through the gap, the defect's charge seems to go from +4 to +3, then +2, then +1, then 0. (+4/+3) lies 4.51 eV above the valence-band top and 0.78 eV below the conduction-band bottom. (+3/+2) isn't settled: at a charge of +2, a further electron may well be held like the one before it, but this method can't show by how much. (+2/+1) isn't settled: at a charge of +2, a further electron may well be held like the one before it, but this method can't show by how much. (+1/0) isn't settled: at a charge of +1, a further electron may well be held like the one before it, but this method can't show by how much. It isn't known whether the defect can turn negative.", "Counting from the valence-band top, the study from r²SCAN's energies, in HSE06's gap of 4.1 eV, has (+4/+3) at 3.90 eV; (+3/+2) not settled; (+2/+1) not settled; (+1/0) not settled. That puts (+4/+3) 0.16 eV below HSE06's conduction-band bottom. That study's energy at a charge of +3 isn't plain r²SCAN's, whose self-interaction tends to spread a carrier. The trapped electron's energy is taken from its orbital, as calculated in the same structure without that carrier. Not all of that study's levels are settled. That study's figures are by VASP.", "At a charge of +4, it has 5 O at 1.79 to 2.01 Å, and one Ca atom has moved 0.8 Å away from it. At a charge of +3, with one unpaired electron and 93% of the atoms' spin on one Ti, it has 5 O at 1.87 to 2.11 Å, and one Ca atom has moved 0.8 Å away from it.", "At a charge of +4, DD-RSH-CAM leaves a force of 1.6 eV/Å, net of any in the perfect cell, on an atom, so that state might gain up to some tenths of an eV by relaxing.", "These further numbers aren't settled. By DD-RSH-CAM's own states, at +4, +3 and +2, (+3/+2) lies 0.03 eV inside the conduction band."]}, "run_times": {"this_property": ["Our DFT code, r²SCAN DFPT permittivity and Born charges with their ground state (24 atoms, 75 k-points, further k-points of its own for the field's response): 49 s on 4 vCPUs (AMD EPYC 9R45).", "Our DFT code, RPA@r²SCAN dielectric matrix at one q-point with its ground state (24 atoms, 4 k-points, 1,191 empty bands, 150 eV screening cutoff): 54 s on 16 vCPUs (AMD EPYC).", "Our DFT code, DD-RSH-CAM single point (24 atoms, 36 k-points): 84 s on 16 vCPUs (AMD EPYC).", "Our DFT code, DD-RSH-CAM's screened stand-in single point with band energies (24 atoms, 36 k-points, bands at 3 k-points): 2.5 min on 16 vCPUs (AMD EPYC).", "Our DFT code, r²SCAN single point (24 atoms, 36 k-points): 16 s on 4 vCPUs (AMD EPYC).", "Our DFT code, HSE06 single point with band energies (24 atoms, 36 k-points, bands at 3 k-points): 1.9 min on 16 vCPUs (AMD EPYC).", "Our DFT code, r²SCAN single point with band energies (24 atoms, 72 k-points, bands at 4 k-points): 28 s on 4 vCPUs (AMD EPYC).", "Our DFT code, r²SCAN DFPT Γ-point phonons, permittivity and Born charges with their ground state (24 atoms, 75 k-points, further k-points of its own for the field's response): 2.0 min on 16 vCPUs (AMD EPYC).", "pydefect, finite-size charge corrections, 23 runs: 2 to 11 s each on 4 vCPUs, summing to 72 s.", "pydefect, finite-size charge corrections, 4 runs: 3 to 4 s each on 16 vCPUs (AMD EPYC), summing to 14 s.", "Our DFT code, DD-RSH-CAM single point of a supercell, 3 runs (1 k-point): from 4.5 min (97 atoms) to 14 min (96 atoms) on 4 vCPUs (Intel Xeon), summing to 33 min.", "Our DFT code, DD-RSH-CAM single point of a supercell, 2 runs (97 atoms, 1 k-point, spin-polarised): 9.1 to 18 min each on 16 vCPUs (Intel Xeon).", "Its runs, timed or not, include those on the perfect crystal, and the semilocal search for the defect's structures."]}}